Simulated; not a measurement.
{"formula": "Ba2CuAuN", "space_group": "P4/mmm", "property": "orbital make-up of the electronic states", "method": {"name": "r²SCAN+rVV10, with Löwdin's projections of the states", "program": "our DFT code", "known_error": "In our tests on 61 crystals, our DFT code and VASP agreed within 0.05 eV on a centre and 1 point on a share nine times in ten, but another choice of orbitals often changes a share by 10 to 60% of itself, and typically moves a centre by 0.1 eV, or by 0.3 for an early metal's d and 0.7 for a metal's p."}, "notes": ["Our DFT code projects the states on free atoms' orbitals, made orthogonal by Löwdin's method, and our own script averages over energy, so counts and shares are approximate.", "A shell's centre is the mean energy of the middle 80% of its filled states, over all its element's atoms, and its marks are the means around their 10% and 90% points. Its count includes its share of the bonds, so a formally empty shell has one too.", "What a shell has below the lowest energy that is counted, as in the 2s bands of N, O and F, is left out, so its count can be short.", "Energies are from the Fermi level, and states are counted down to −12 eV, or −17 for Ba 5p. A shell may have gaps between its marks, so its centre is a mean and needn't be a level. Weight in a distant band can pull a mark far out, and the centre too.", "Densities of states are of both spins, and are converged to about 5%, except beside narrow peaks and in dips. Those at the Fermi level are averaged over about 0.1 eV, so beside a steep edge they take in its tail.", "The rest of the states lies in shells that aren't named, such as most elements' outer s, or in no orbital, as between the atoms. Most metals' empty p shells aren't projected on, so their neighbours' counts and shares take in part of that weight.", "The empty d shell of Ba is projected on for the shares, and not for the counts.", "The d shell of Ba is wide enough to take in part of the neighbours' states, so its weight at the Fermi level can be too high.", "These states are calculated without spin–orbit coupling, which would split Au 5d and Ba 5p."], "structure": {"cell": {"a": 5.673, "c": 3.709}, "sites": [["Ba", "2e", 0, 0.5, 0.5], ["Cu", "1a", 0, 0, 0], ["Au", "1c", 0.5, 0.5, 0], ["N", "1b", 0, 0, 0.5]], "relaxed_in": "r²SCAN+rVV10", "starting_structure": "a calculated one from the Alexandria database"}, "values": {"filled_shells": {"Ba 5p": {"electrons_per_atom": 6.0, "centre_eV": -13.86, "lower_mark_eV": -14.7, "upper_mark_eV": -12.9}, "Cu 3d": {"electrons_per_atom": 9.5, "centre_eV": -3.45, "lower_mark_eV": -4.6, "upper_mark_eV": -2.2}, "Au 5d": {"electrons_per_atom": 9.8, "centre_eV": -4.83, "lower_mark_eV": -5.1, "upper_mark_eV": -4.5}, "N 2p": {"electrons_per_atom": 4.7, "centre_eV": -2.96, "lower_mark_eV": -5.6, "upper_mark_eV": -0.7}}, "states_at_the_fermi_level_per_eV_per_atom": 0.59, "mean_states_per_eV_per_atom_in_ranges_from_the_fermi_level": {"−1.5 to 0 eV": 0.4, "−0.3 to 0 eV": 0.47, "0 to 0.3 eV": 0.52, "0 to 1.5 eV": 0.56}, "shares_at_the_fermi_level_percent": {"Ba 5d": 49, "N 2p": 20, "Cu 3d": 9, "Au 5d": 1, "the rest": 21}, "states_at_the_fermi_level_per_eV_per_atom_of_its_element": {"Ba 5d": 0.72, "Cu 3d": 0.28, "Au 5d": 0.033, "N 2p": 0.6}}, "ground_state": {"method": "r²SCAN+rVV10", "program": "our DFT code", "energy_above_hull_meV_per_atom": 74, "magnetic_order": "none"}, "notes_on_the_results": {"notes": ["Within 1.5 eV of the Fermi level the density of states, per eV and atom and averaged over about 0.1 eV, is highest (0.74) at +1.35 eV. Within 1.5 eV of the Fermi level it is lowest (0.30) at the lower end of that range."]}, "run_times": {"this_property": ["Our DFT code, r²SCAN+rVV10 single point with density of states, 2 runs (5 atoms, 360 k-points, 2,592-point k-mesh for the density of states): 56 to 57 s each on 4 vCPUs (Intel Xeon).", "Of these, the runs added for the analysis of the shells (methods run: r²SCAN+rVV10) used 3.7 vCPU-minutes.", "Of these, the runs added for the analysis of the Fermi level (methods run: r²SCAN+rVV10) used 3.8 vCPU-minutes.", "A calculation may also rest on runs that weren't added for it."]}}